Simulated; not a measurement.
{"formula": "CaLa4Co2", "space_group": "P-1", "property": "plasma frequency and Fermi velocity", "method": {"name": "r²SCAN", "program": "The DFT code and BoltzTraP2 26.3.1", "known_error": "In our tests on 28 metals, its plasma frequencies missed the measured ones by 13% in the median and were mostly too high, most of all in the magnets Fe and FeSn, at 1.7 and 2.6 times the measured."}, "notes": ["BoltzTraP2 interpolated the bands from 5306 irreducible k-points. The sums over the Fermi surface are at 300 K, without spin–orbit coupling. The plasma frequency is Drude's, unscreened. All electrons are taken to have one mean free path λ, which isn't calculated. Correlations that make electrons heavier are left out.", "These are the figures of the magnetic order that is given, and can change much with that order.", "The remaining notes are on the crystal's structure and ground state.", "r²SCAN puts the magnetic metals Cr, Fe and Co too low in energy beside many of their compounds, so one that has been made can seem unstable, most of all where that element is among its competing phases.", "r²SCAN can give a metal moments that are too large, or that the real one lacks, and can choose the wrong order."], "values": {"plasma_frequency_eV": 1.73, "rms_fermi_velocity_1e5_m_per_s": 2.2, "resistivity_times_mean_free_path_1e-16_ohm_m2": 39.5, "lowest_plasma_frequency_eV": 1.28, "highest_plasma_frequency_eV": 2.03, "resistivity_times_mean_free_path_along_best_axis_1e-16_ohm_m2": 31.0, "resistivity_times_mean_free_path_along_worst_axis_1e-16_ohm_m2": 62.9}, "structure": {"cell": {"a": 3.957, "b": 6.163, "c": 9.727, "alpha": 99.73, "beta": 98.96, "gamma": 92.15}, "sites": [["Ca", "1a", 0, 0, 0], ["La", "2i", 0.262, 0.8826, 0.6289], ["La", "2i", 0.2718, 0.5585, 0.2713], ["Co", "2i", 0.2426, 0.3525, 0.5385]], "relaxed_in": "r²SCAN", "starting_structure": "a calculated one from the Alexandria database"}, "ground_state": {"method": "r²SCAN", "program": "dft", "energy_above_hull_meV_per_atom": 108, "magnetic_order": "antiferromagnetic"}, "notes_on_the_results": {"notes": ["The plasma frequency is 2.03 eV at 17° from the normal to the bc plane, 1.78 at 4° from [1−1−1] and 1.28 at 22° from [01−1], with a root mean square of 1.73. On their own k-mesh, these sums have 0.77 states per eV and atom at the Fermi level.", "The resistivity times λ is 31.0 × 10⁻¹⁶ Ω m² at 7° from the normal to the bc plane, 36.0 at 7° from [011] and 62.9 at 23° from [01−1], with a harmonic mean of 39.5.", "The remaining notes are on the crystal's structure and ground state.", "The crystal's relaxation began in space group C2/m with 7 atoms in the primitive cell, and didn't keep that symmetry."]}, "run_times": {"this_property": ["r²SCAN single point with band energies, 22 runs (14 atoms, 240 k-points, spin-polarised): from 2.8 min (bands at 85 k-points) to 7.2 min (bands at 531 k-points) on 16 vCPUs (AMD EPYC), summing to 97 min.", "BoltzTraP2, band interpolation and Boltzmann transport, 4 runs (14 atoms): from 4 s (18 bands, 85 irreducible k-points) to 22 s (20 bands, 1,838 irreducible k-points) on 4 vCPUs (AMD EPYC), summing to 38 s.", "BoltzTraP2, band interpolation and Boltzmann transport (14 atoms, 20 bands, 5,306 irreducible k-points): 72 s on 32 vCPUs (AMD EPYC).", "Together these used 26 vCPU-hours."]}}